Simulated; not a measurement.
{"formula": "BaSr4Al5Sn", "space_group": "P-6m2", "property": "optical response and colour of a metal", "method": {"name": "r²SCAN", "program": "dft", "known_error": "In our tests on 21 metals, its reflectance near 633 nm missed the measured one by 4 percentage points in the median, but by 19 to 28 in copper, TiN and AuAl₂, and in an earlier test by 38 in VN."}, "notes": ["The spectrum is that of independent particles, without local fields or spin–orbit coupling. The free electrons' damping isn't calculated, but taken as 0.1 eV. The transitions between bands are smeared by 0.1 eV, and their lifetimes, which would smooth peaks and dips, are left out.", "A reflectance is a flat surface's at normal incidence, and the colour is that of its mirror reflection in daylight. They and ε are means over polarisations. The film is free-standing and has that mean ε, and the sunlight is AM1.5G. The sphere is far smaller than the wavelength, and a value for a range is a mean over photon energy. The dip is the lowest clear local minimum from 390 to 750 nm, and its place is only rough.", "The lowest plasmon is taken as the first energy at which ε₁ rises through zero with an ε₂ under 2, or under 5 if that zero is sharp. The strongest peak of energy loss can lie far higher. Over 8 eV ε₁ often grazes zero, so the plasmon can be many eV wide, and another zero could have counted. Its energy hasn't been tested against measurement."], "structure": {"cell": {"a": 5.873, "c": 10.981}, "sites": [["Ba", "1a", 0, 0, 0], ["Sr", "2h", "1/3", "2/3", 0.328], ["Sr", "2i", "2/3", "1/3", 0.1964], ["Al", "2g", 0, 0, 0.3129], ["Al", "3k", 0.8265, 0.1735, 0.5], ["Sn", "1c", "1/3", "2/3", 0]], "relaxed_in": "r²SCAN", "starting_structure": "a calculated one from the Open Quantum Materials Database"}, "values": {"unscreened_plasma_energy_of_free_electrons_eV": 2.52, "least_unscreened_plasma_energy_over_polarisations_eV": 2.42, "polarisation_of_plasmon_and_onset": "none, as they are those of the mean ε", "lowest_plasmon_eV": 11.05, "interband_onset_eV": null, "reflectance_percent": {"450 nm": 49, "550 nm": 54, "633 nm": 52, "650 nm": 51}, "permittivity_at_633_nm": {"ε1": 4.2, "ε2": 22}, "dip_in_reflectance": {"wavelength_nm": 440, "reflectance_percent": 48}, "interband_ε2": {"0.5 eV": 23, "0.75 eV": 24, "1 eV": 20, "1.25 eV": 29, "1.5 eV": 20, "2 eV": 22, "3 eV": 13, "5 eV": 4.0}, "colour_CIELAB": {"L*": 78, "a*": -3, "b*": 4, "C*": 5}, "sunlight_absorbed_by_an_opaque_piece_percent": 48, "daylight_through_a_10_nm_film_percent": 23, "width_of_hyperbolic_range_eV": 0.0, "absorption_of_a_small_sphere_in_water_um2_per_um3": {"400 to 700 nm": 17, "700 to 1350 nm": 5.3}, "mean_interband_ε2_from_800_to_2500_nm": 24}, "ground_state": {"method": "r²SCAN", "program": "dft", "energy_above_hull_meV_per_atom": 30, "magnetic_order": "none"}, "notes_on_the_results": {"notes": ["The free electrons' plasma energy is 2.52 eV (2.4 across c and 2.7 along c). The mean ε₁ first rises through zero at 0.47 eV, but with an ε₂ of 30 that is too damped to count as a plasmon. The lowest zero that is sharp, or has little loss, is the plasmon at 11.05 eV.", "Up to 8 eV, the mean ε₂ of the transitions between bands has local peaks of 30 at 1.3 eV and 22 at 2.0 eV. It is already over 1 at 0.3 eV, the lowest energy that is looked at, so no onset is given. A clear window, in which it stays under 1 just above the plasmon, is looked for only where the plasmon lies under 5 eV.", "At 633 nm, depending on the polarisation, it reflects 53% across c and 51% along c, a contrast of 2 points.", "The absorption of a small sphere of it in water has no strong, clear peak between 0.5 and 5 eV, but rises to 128 μm² per μm³ by 5 eV. The sphere's plasmon needs ε₁ near −3.5 and a small ε₂.", "From 2.76 eV to 2.86 eV, ε₁ is negative for one polarisation and positive for another, and that is the widest of several such stretches. But to count as hyperbolic it has to be larger in size than ε₂ in both, and no such range is 0.05 eV wide. Within that stretch it comes nearest at 2.80 eV, where ε is −2.1 + 12i across c and 0.29 + 13i along c."]}, "run_times": {"this_property": ["r²SCAN single point with independent-particle optics (11 atoms, 256 k-points, 154 bands, k·p interpolation between the k-points): 2.1 min on 4 vCPUs (AMD EPYC)."]}}